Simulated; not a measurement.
{"formula": "Ta5W", "space_group": "Cmmm", "property": "relaxed structure and formation energy", "method": {"name": "r²SCAN", "program": "dft", "known_error": "On alloys and other crystals with few anions or none in our tests, it missed measured formation enthalpies by 0.05 eV per atom and volumes by 1.5% on average. Its competing phases and elements may have used any of our builds. Put on one zero, their energies agreed within 0.13 meV per atom in nine of ten, but about one magnetic run in fifty ended in another state."}, "notes": ["A learned potential took the relaxation's first steps, and DFT finished it. No distortion of lower symmetry was looked for, except any that an order of spins or orbitals brings, so the crystal may be unstable against one.", "The values with spin–orbit coupling rest on a further run, with no atom moved. All the others leave it out.", "The hull is built from a list of measured and predicted phases of these elements, in the same method. Most of those were relaxed by a learned potential and then loosely by DFT, which in a few left the potential's cell as it was.", "In our tests the cohesive energies of 22 transition metals missed by 0.4 eV per atom on average, and a compound carries its elements' errors in proportion.", "The states at the Fermi level are averaged over about 0.1 eV.", "A label such as Ta1 counts that element's sites, in the structure's order.", "The formation energy is relative to bcc Ta and bcc W."], "values": {"formation_energy_eV_per_atom": -0.032, "energy_above_hull_meV_per_atom": 14, "cohesive_energy_eV_per_atom": 7.99, "band_gap_eV": 0.0, "states_at_fermi_level_per_eV_per_atom": 1.07, "unenhanced_sommerfeld_coefficient_mJ_per_K2_per_mol_of_atoms": 2.51, "density_g_per_cm3": 17.08, "volume_Å3_per_atom": 17.64, "magnetic_order": "none", "formation_energy_with_spin_orbit_eV_per_atom": -0.032, "band_gap_with_spin_orbit_eV": 0.0, "states_at_fermi_level_with_spin_orbit_per_eV_per_atom": 1.1, "dimensions_of_bonding": 3, "is_polar": false, "nearest_neighbours_Å": {"Ta–W": 2.78, "Ta–Ta": 2.84}, "neighbours": {"Ta1": "4 W at 2.84 Å and 10 Ta (4 at 2.88, 4 at 3.23 and 2 at 3.27 Å)", "Ta2": "2 W at 2.78 Å and 12 Ta (6 at 2.84 to 2.87 and 6 at 3.23 to 3.39 Å)", "Ta3": "12 Ta (8 at 2.84 to 2.88 and 4 at 3.23 to 3.27 Å) and 2 W at 3.31 Å", "W": "12 Ta (4 at 2.78, 4 at 2.84 and 4 at 3.31 Å) and 2 W at 3.27 Å"}, "lowest_mixture_of_other_formulas": [{"formula": "Ta3W", "space_group": "Immm", "share_of_atoms": 0.667, "formation_energy_eV_per_atom": -0.064, "structure_is_from": "Alexandria"}, {"formula": "Ta", "space_group": "P-42_1m", "share_of_atoms": 0.333, "formation_energy_eV_per_atom": -0.01, "lies_below_the_elements_reference": true, "structure_is_from": "the Materials Project"}], "energy_above_that_mixture_meV_per_atom": 14}, "structure": {"cell": {"a": 4.637, "b": 13.969, "c": 3.267}, "sites": [["Ta", "2a", 0, 0, 0], ["Ta", "4i", 0, 0.3386, 0], ["Ta", "4j", 0, 0.1694, 0.5], ["W", "2c", 0.5, 0, 0.5]], "relaxed_in": "r²SCAN", "before_relaxation": {"source": "a calculated one from the Alexandria database", "space_group": "Cmmm", "cell": {"a": 4.656, "b": 13.991, "c": 3.284}, "sites": [["Ta", "2a", 0, 0, 0], ["Ta", "4i", 0, 0.3381, 0], ["Ta", "4j", 0, 0.1688, 0.5], ["W", "2c", 0.5, 0, 0.5]]}}, "notes_on_the_results": {"notes": ["Another structure of this formula, one from Alexandria in space group C2/m, lies 3 meV per atom below the crystal, which counts as a tie, and has nearly the same volume.", "No lower state came from starting with parallel or opposed spins."]}, "run_times": {"relaxation_and_ground_state": ["The learned potential PET-MAD, first guess at the structure, which DFT may not use (6 atoms): 14 s on 4 vCPUs (AMD EPYC).", "r²SCAN single point, 17 runs: from 7 s (6 atoms, 288 k-points, light settings) to 18 s (6 atoms, 288 k-points, spin-polarised, light settings) on 4 vCPUs (AMD EPYC), summing to 3.6 min.", "r²SCAN relaxation (6 atoms, 336 k-points, 6 steps): 14 s on 4 vCPUs (AMD EPYC).", "r²SCAN relaxation (6 atoms, 864 k-points, 6 steps): 13 s on 16 vCPUs (AMD EPYC).", "r²SCAN single point with band energies (6 atoms, 384 k-points, bands at 318 k-points): 7 s on 16 vCPUs (AMD EPYC).", "r²SCAN single point with density of states (6 atoms, 243 k-points, 1,944-point k-mesh for the density of states): 11 s on 4 vCPUs (AMD EPYC).", "r²SCAN+SOC single point with density of states (6 atoms, 243 k-points, 1,944-point k-mesh for the density of states): 20 s on 16 vCPUs (AMD EPYC).", "Together these used 28 vCPU-minutes."]}}